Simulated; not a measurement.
{"formula": "Y2Au2Sn3", "space_group": "Cmcm", "property": "Bader charges", "method": {"name": "r²SCAN, with Bader's analysis of the density", "program": "our DFT code", "known_error": "In our tests on over 100 crystals, our DFT code's and VASP's mean charges of an element differed by 0.01 e in the median, and by about 0.3 e at most, in perchlorates, where our DFT code's match a calculation with all the electrons."}, "notes": ["Sites are numbered by element in the order of the structure's list, and are given only where an element's atoms differ by 0.05 e or more.", "A Bader charge is not an oxidation state: in a salt it's usually smaller, and in an alloy it also counts how the atoms share the space.", "Our own script averages the atoms' charges, and gives any maximum of the density on a bond between two like atoms of a non-metal or metalloid to those atoms.", "Electrons between the atoms, as in an electride, count as an atom's unless the density has a maximum there.", "The values leave out spin–orbit coupling.", "The remaining notes are on the crystal's structure and ground state.", "r²SCAN puts grey tin, the reference for Sn, about 0.1 eV per atom too far below white tin, the metal (against the real difference in Mehl et al., arXiv:2010.07168). So a metal's formation energy can be about 0.1 eV too high for each Sn atom, as our fit to measured intermetallics also finds, with a wide scatter. That changes its energy above the hull only where elemental Sn is a competing phase."], "caution": "The crystal's structure or ground state is in some doubt; see the notes after the results.", "structure": {"cell": {"a": 4.677, "b": 21.062, "c": 6.739}, "sites": [["Y", "4c", 0, 0.0235, 0.25], ["Y", "4c", 0, 0.8415, 0.25], ["Au", "8f", 0, 0.2905, 0.4891], ["Sn", "4c", 0, 0.1791, 0.25], ["Sn", "8f", 0, 0.4251, 0.0278]], "relaxed_in": "r²SCAN", "starting_structure": "a guess, made by putting other elements into a known structure and scaling its cell"}, "values": {"mean_charges_e": {"Y": 1.61, "Au": -0.9, "Sn": -0.48}, "charges_of_unlike_sites_e": {"Y1": 1.49, "Y2": 1.73, "Sn1": 0.25, "Sn2": -0.84}, "mean_basin_volumes_Å3": {"Y": 16.8, "Au": 23.5, "Sn": 28.4}}, "ground_state": {"method": "r²SCAN", "program": "our DFT code", "energy_above_hull_meV_per_atom": 183, "magnetic_order": "none"}, "notes_on_the_results": {"notes": ["The remaining notes are on the crystal's structure and ground state.", "The crystal's relaxation moved far from the starting structure."]}, "run_times": {"this_property": ["Our DFT code, r²SCAN single point with Bader charges (14 atoms, 288 k-points): 11 s on 16 vCPUs (AMD EPYC)."]}}